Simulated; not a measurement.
{"formula": "Ca4Pd2Cu", "space_group": "Cm", "property": "electric field gradients and quadrupole couplings", "method": {"name": "r²SCAN", "program": "our DFT code", "known_error": "In our tests on 74 crystals, 83 quadrupole couplings of various elements lay typically 10% from the measured ones, and within 25% four times in five, though small ones can be far off."}, "notes": ["The gradients are for atoms at rest. Vzz is the tensor's principal value of largest size. A coupling is the size of eQVzz/h, for the isotope's tabulated quadrupole moment Q (Stone, IAEA, INDC(NDS)-0833, 2021). A site's number counts its element's sites in the structure's order."], "caution": "Some of these results are doubtful; see the notes after them.", "structure": {"cell": {"a": 11.514, "b": 8.769, "c": 7.777, "beta": 109.47}, "sites": [["Ca", "2a", 0, 0, 0], ["Ca", "2a", 0.0055, 0, 0.5034], ["Ca", "2a", 0.4899, 0, 0.9903], ["Ca", "2a", 0.4992, 0, 0.5035], ["Ca", "4b", 0.2181, 0.2437, 0.8591], ["Ca", "4b", 0.2332, 0.2494, 0.36], ["Pd", "2a", 0.2808, 0, 0.6303], ["Pd", "2a", 0.2802, 0, 0.1448], ["Pd", "4b", 0.4346, 0.2587, 0.7167], ["Cu", "2a", 0.7792, 0, 0.1353], ["Cu", "2a", 0.7949, 0, 0.6475]], "relaxed_in": "r²SCAN", "starting_structure": "a calculated one from the Alexandria database"}, "values": {"sites": {"Ca1": {"Vzz_1e21_V_per_m2": -1.23, "asymmetry": 0.47, "isotope": "43Ca", "quadrupole_coupling_size_MHz": 1.21, "highest_NQR_line_MHz": 0.253}, "Ca2": {"Vzz_1e21_V_per_m2": -1.36, "asymmetry": 0.11, "isotope": "43Ca", "quadrupole_coupling_size_MHz": 1.34, "highest_NQR_line_MHz": 0.286}, "Ca3": {"Vzz_1e21_V_per_m2": 0.92, "asymmetry": 0.76, "isotope": "43Ca", "quadrupole_coupling_size_MHz": 0.911, "highest_NQR_line_MHz": 0.183}, "Ca4": {"Vzz_1e21_V_per_m2": -0.96, "asymmetry": 0.47, "isotope": "43Ca", "quadrupole_coupling_size_MHz": 0.947, "highest_NQR_line_MHz": 0.198}, "Ca5": {"Vzz_1e21_V_per_m2": -1.14, "asymmetry": 0.93, "isotope": "43Ca", "quadrupole_coupling_size_MHz": 1.12, "highest_NQR_line_MHz": 0.218}, "Ca6": {"Vzz_1e21_V_per_m2": 2.88, "asymmetry": 0.04, "isotope": "43Ca", "quadrupole_coupling_size_MHz": 2.84, "highest_NQR_line_MHz": 0.609}, "Pd1": {"Vzz_1e21_V_per_m2": 5.43, "asymmetry": 0.85, "isotope": "105Pd", "quadrupole_coupling_size_MHz": 86.6, "highest_NQR_line_MHz": 23.5}, "Pd2": {"Vzz_1e21_V_per_m2": -1.76, "asymmetry": 0.95, "isotope": "105Pd", "quadrupole_coupling_size_MHz": 28.1, "highest_NQR_line_MHz": 7.5}, "Pd3": {"Vzz_1e21_V_per_m2": 5.43, "asymmetry": 0.45, "isotope": "105Pd", "quadrupole_coupling_size_MHz": 86.6, "highest_NQR_line_MHz": 25.1}, "Cu1": {"Vzz_1e21_V_per_m2": -1.63, "asymmetry": 0.3, "Vzz_axis": "towards a neighbouring Ca", "isotope": "63Cu", "quadrupole_coupling_size_MHz": 8.65, "highest_NQR_line_MHz": 4.39}, "Cu2": {"Vzz_1e21_V_per_m2": 3.12, "asymmetry": 0.73, "Vzz_axis": "along c", "isotope": "63Cu", "quadrupole_coupling_size_MHz": 16.6, "highest_NQR_line_MHz": 9.0}}}, "ground_state": {"method": "r²SCAN", "program": "our DFT code", "energy_above_hull_meV_per_atom": 60, "magnetic_order": "none"}, "notes_on_the_results": {"notes": ["By Löwdin's projections, Cu1's d orbitals hold 9.81 electrons, and dxy + dx²−y² − (dxz + dyz)/2 − dz² is 0.00, with z along the axis of Vzz; Cu2's d orbitals hold 9.79 electrons, and dxy + dx²−y² − (dxz + dyz)/2 − dz² is −0.01, with z along the axis of Vzz. These counts move charge from anions to cations, so they compare only between sites with like neighbours, and to about 0.03 electron. A positive imbalance makes Vzz more positive, but uneven p orbitals, which aren't counted, often outweigh it.", "The gradient at Pd1, Pd2 and Pd3 is what is left of large parts that cancel. In our repeats of gradients over 0.3 × 10²¹ V/m² that passed our other checks, our DFT code's and VASP's sizes differed by over a quarter at 3 of 36 sites of Pd and 12 of 55 of Pt.", "At Ca1, Ca2, Ca3, Ca4, Ca5, Ca6, Pd1, Pd2 and Pd3, a coarser mesh of k-points may change the gradient by up to a quarter, or by 0.04 × 10²¹ V/m² where it is small.", "Where the asymmetry is near 1, Vzz's sign and axis say little."]}, "run_times": {"this_property": ["Our DFT code, r²SCAN single point with electric field gradients, 2 runs (14 atoms): 66 s (245 k-points) and 2.1 min (540 k-points) on 16 vCPUs (Intel Xeon).", "Our DFT code, r²SCAN single point (14 atoms, 245 k-points): 71 s on 16 vCPUs (Intel Xeon).", "Together these used 70 vCPU-minutes."]}}